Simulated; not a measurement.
{"series": "Capture at the levels of O_i in crystalline InGaZnO₄, with Ga and Zn ordered in rows", "what_changes": "the charge", "about": "These values are gathered from the members' own records, and the series may have further members that aren't given here. A pair of members is compared in the methods that have both. The methods disagree on it if two put it in opposite orders, each by more than any stated margin, and it's otherwise too close to tell if one is within that margin. Signs are counted likewise. A percentage is null where the mean size is within the margin. Agreement between methods doesn't show that they're right.", "quantities": [{"quantity": "the level above the valence band, in eV", "methods_and_checks": ["DFT, in supercells of 120 to 224 sites, with the screened hybrid HSE06, r²SCAN with 1/ε∞ of exact exchange (DD-r²SCAN), the middle-range hybrid HISS and plain r²SCAN. Each has its own band edges and its own curves, along the line between the two charges' minima. A small v is a vacancy. HSE06's levels passed their lab check, missing 55 measured ones, mostly in Si, Ge and GaN, by 0.13 eV on average (10% of the gap), while HISS's and r²SCAN's failed it. HSE06's differences within a host missed by 0.14 eV, nearly their own mean size, its only three in oxides were about 0.4 eV too shallow, and no gate oxide or silicon nitride was checked."], "members": [{"member": "(+2/+1)", "note": "Its own record has further notes. Its +2 is a form that was reached from a neighbouring charge, 0.25 eV (8% of the gap) under its start, and other members may have such a form uncounted. It's outside the gap in r²SCAN.", "HSE06": 0.45, "DD-r²SCAN": 0.86, "HISS": 0.95, "r²SCAN": -0.59}, {"member": "(+1/0)", "note": "It's outside the gap in r²SCAN.", "HSE06": 0.76, "DD-r²SCAN": 1.28, "HISS": 1.22, "r²SCAN": -0.13}, {"member": "(-1/-2)", "note": "-1 is never the stable charge. Its own record has further notes.", "HSE06": 2.26, "DD-r²SCAN": 2.87, "HISS": 2.78, "r²SCAN": 1.41}], "agreement": {"margin": 0.03, "all methods": {"on_each_pair's_order": {"agree": 3, "disagree": 0}}, "DD-r²SCAN against HSE06": {"on_each_member's_sign": {"agree": 3, "disagree": 0}, "on_each_pair's_order": {"agree": 3, "disagree": 0}, "mean_difference": 0.513, "mean_absolute_difference_as_percent_of_the_mean_size": 44.4, "mean_absolute_difference_in_changes_between_members_as_percent_of_their_mean_size": 11.0}, "HISS against HSE06": {"on_each_member's_sign": {"agree": 3, "disagree": 0}, "on_each_pair's_order": {"agree": 3, "disagree": 0}, "mean_difference": 0.493, "mean_absolute_difference_as_percent_of_the_mean_size": 42.7, "mean_absolute_difference_in_changes_between_members_as_percent_of_their_mean_size": 3.3}, "r²SCAN against HSE06": {"on_each_pair's_order": {"agree": 3, "disagree": 0}, "mean_difference": -0.927, "mean_absolute_difference_as_percent_of_the_mean_size": 80.1, "mean_absolute_difference_in_changes_between_members_as_percent_of_their_mean_size": 10.5}}}, {"quantity": "the mean of the two charges' relaxation energies, in eV", "methods_and_checks": ["DFT, in supercells of 120 to 224 sites, with the screened hybrid HSE06, r²SCAN with 1/ε∞ of exact exchange (DD-r²SCAN), the middle-range hybrid HISS and plain r²SCAN. Each has its own band edges and its own curves, along the line between the two charges' minima. A small v is a vacancy. These missed their lab check: 20 in HSE06, mostly in GaN, were too large by 0.17 eV on average (53% of their mean), as an offset and not a factor, though changes within a host were good to 28%."], "members": [{"member": "(+2/+1)", "note": "Its own record has further notes. Its +2 is a form that was reached from a neighbouring charge, 0.25 eV (8% of the gap) under its start, and other members may have such a form uncounted. HSE06's, DD-r²SCAN's, HISS's and r²SCAN's rest on an extended curve. In HSE06, DD-r²SCAN and HISS the relaxation energy of O_i(+2) is from a calculated point that the curves leave out, where the carrier has partly spread.", "DD-r²SCAN": 3.38}, {"member": "(+1/0)", "note": "HSE06's, DD-r²SCAN's and r²SCAN's rest on an extended curve.", "HSE06": 1.35, "DD-r²SCAN": 1.46, "HISS": 1.54}, {"member": "(-1/-2)", "note": "-1 is never the stable charge. Its own record has further notes.", "HSE06": 1.51, "DD-r²SCAN": 1.63, "HISS": 1.75, "r²SCAN": 1.17}]}, {"quantity": "the classical barrier to capturing an electron, in eV, where the level is in the gap and the curves give one under 2.5", "methods_and_checks": ["DFT, in supercells of 120 to 224 sites, with the screened hybrid HSE06, r²SCAN with 1/ε∞ of exact exchange (DD-r²SCAN), the middle-range hybrid HISS and plain r²SCAN. Each has its own band edges and its own curves, along the line between the two charges' minima. A small v is a vacancy. These missed their lab check: half of 16 in HSE06 were 0.12 to 2.3 eV where the measured activation energy is under 0.09, so a high one doesn't show that the real capture is slow."], "members": [{"member": "(+2/+1)", "note": "Its own record has further notes. Its +2 is a form that was reached from a neighbouring charge, 0.25 eV (8% of the gap) under its start, and other members may have such a form uncounted. HSE06's is 0.2 to 0.3, by where the extension begins."}, {"member": "(+1/0)", "HSE06": 0.09}, {"member": "(-1/-2)", "note": "-1 is never the stable charge. Its own record has further notes.", "DD-r²SCAN": 0.06, "HISS": 0.07}]}, {"quantity": "the classical barrier to capturing a hole, in eV, where the level is in the gap and the curves give one under 2.5", "methods_and_checks": ["DFT, in supercells of 120 to 224 sites, with the screened hybrid HSE06, r²SCAN with 1/ε∞ of exact exchange (DD-r²SCAN), the middle-range hybrid HISS and plain r²SCAN. Each has its own band edges and its own curves, along the line between the two charges' minima. A small v is a vacancy. These missed their lab check: half of 16 in HSE06 were 0.12 to 2.3 eV where the measured activation energy is under 0.09, so a high one doesn't show that the real capture is slow."], "members": [{"member": "(+2/+1)", "note": "Its own record has further notes. Its +2 is a form that was reached from a neighbouring charge, 0.25 eV (8% of the gap) under its start, and other members may have such a form uncounted."}, {"member": "(+1/0)", "note": "HSE06's and DD-r²SCAN's rest on an extended curve.", "HSE06": 0.05, "DD-r²SCAN": 0.0, "HISS": 0.01}, {"member": "(-1/-2)", "note": "-1 is never the stable charge. Its own record has further notes. HSE06's is not found, as the level stops moving. HISS's and r²SCAN's rest on an extended curve."}]}]}